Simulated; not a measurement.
{"formula": "ZnInAsTe", "space_group": "R3m", "property": "infrared spectrum", "method": {"name": "r²SCAN+rVV10, from the harmonic vibrations at Γ and the Born charges, with the response to a field in r²SCAN", "program": "dft", "known_error": "In our tests of r²SCAN on 200 measured infrared and Raman lines of 41 crystals, half of the frequencies were within 1.6% and nine in ten within 7%, soft ones worst, but no intensity was compared with a measurement."}, "notes": ["By symmetry, the optical modes are 3A1 + 3E, seen in both Raman and infrared spectra.", "The lines are at their harmonic, transverse frequencies. Stability away from Γ wasn't calculated. Intensities are areas, averaged over directions and for a mole of the formula as it's written. A relative one has the largest as 100. Brackets give the direction of the field that is absorbed. Only the main shares of the kinetic energy are given. A line with no motion named may still stretch bonds.", "The values leave out spin–orbit coupling.", "The remaining notes are on the crystal's structure and ground state.", "Without spin–orbit coupling, a narrow gap in r²SCAN+rVV10 of a compound of Sb, Te, Hg or Tl can be too wide as well as too narrow.", "With spin–orbit coupling a gap in r²SCAN+rVV10 is usually too narrow, so it needn't be nearer the real one than the gap without."], "values": {"infrared_active_lines": 6, "strongest_line_cm-1": 223, "its_intensity_km_per_mol": 280, "total_intensity_km_per_mol": 680, "highest_polar_longitudinal_frequency_cm-1": 244, "lines": [{"frequency_cm-1": 42, "symmetry": "E (⊥ c)", "relative_intensity": 0, "raman_active": true, "kinetic_energy": "In 33%, Te 31%, Zn 18%"}, {"frequency_cm-1": 149, "symmetry": "A1 (∥ c)", "relative_intensity": 5, "raman_active": true, "kinetic_energy": "Te 38%, Zn 34%, As 24%"}, {"frequency_cm-1": 159, "symmetry": "A1 (∥ c)", "relative_intensity": 31, "raman_active": true, "kinetic_energy": "In 66%, Te 29%"}, {"frequency_cm-1": 170, "symmetry": "E (⊥ c)", "relative_intensity": 61, "raman_active": true, "kinetic_energy": "Zn 64%, Te 36%"}, {"frequency_cm-1": 223, "symmetry": "E (⊥ c)", "relative_intensity": 100, "raman_active": true, "kinetic_energy": "As 63%, In 37%"}, {"frequency_cm-1": 230, "symmetry": "A1 (∥ c)", "relative_intensity": 46, "raman_active": true, "kinetic_energy": "As 55%, Zn 44%", "motion": "stretches Zn–As"}]}, "structure": {"cell": {"a": 4.302, "c": 21.1}, "sites": [["Zn", "3a", 0, 0, 0], ["In", "3a", 0, 0, 0.4875], ["As", "3a", 0, 0, 0.1148], ["Te", "3a", 0, 0, 0.6226]], "relaxed_in": "r²SCAN+rVV10", "starting_structure": "a calculated one, made by putting other elements into a structure from the Materials Project or the Crystallography Open Database and relaxing it with the learned potential PET-OMat"}, "ground_state": {"method": "r²SCAN+rVV10", "program": "dft", "energy_above_hull_meV_per_atom": 10, "magnetic_order": "none"}, "notes_on_the_results": {"notes": ["The Born charges, as means over directions and each element's atoms, are 1.95 for Zn, 2.63 for In, −2.37 for As and −2.21 for Te."]}, "run_times": {"this_property": ["r²SCAN+rVV10 finite-difference Γ-point phonons with their ground state (4 atoms, 392 k-points): 4.2 min on 16 vCPUs (AMD EPYC).", "r²SCAN DFPT permittivity and Born charges with their ground state (4 atoms, 392 k-points, 5,776-point k-mesh for the field's response in a reduced basis): 18 min on 32 vCPUs (Intel Xeon).", "Together these used 10 vCPU-hours."]}}